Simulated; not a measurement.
{"formula": "Li4TbHo3Te8", "space_group": "R-3m", "property": "effective masses", "method": {"name": "r²SCAN+rVV10 without spin–orbit coupling or phonons, as the bare bands' conductivity masses, averaged over each edge's carriers at 300 K", "program": "Our DFT code and BoltzTraP2 26.3.1", "known_error": "We have no test with 4f electrons in the core, and in our tests against HSE06 with spin–orbit coupling, r²SCAN's mean masses were 8% off for the electrons of 12 semiconductors and 13% off for the holes of nine, which were mostly too light."}, "notes": ["A carrier's mass is the harmonic mean over directions.", "The distance to the next band is the least at one k-point, among the states within 0.1 eV of the edge.", "Spin–orbit coupling on its heavy atoms can change the masses markedly.", "Real 4f levels, which are left out, can lie within the gap, and then take the place of a band edge.", "The calculated cell is nearly 4 copies of a smaller one. That folds the bands, so the next band can be the same one, brought from another wavevector.", "The remaining notes are on the crystal's structure and ground state.", "Tb and Ho are calculated as trivalent, with their 4f electrons held in the core, so those moments and levels are left out. Their PAW files are pslibrary's, regenerated with an added f projector that was set by agreement with VASP.", "The gap in r²SCAN+rVV10 is typically 20 to 30% too narrow, by our tests.", "With spin–orbit coupling a gap in r²SCAN+rVV10 is usually too narrow, so it needn't be nearer the real one than the gap without.", "The ground state's values with spin–orbit coupling are our DFT code's without it, plus the changes that VASP finds in r²SCAN, since our DFT code can't add it with our PAW files that hold 4f electrons in the core."], "caution": "The crystal's structure or ground state is in some doubt; see the notes after the results.", "structure": {"cell": {"a": 8.615, "c": 21.027}, "sites": [["Li", "3a", 0, 0, 0], ["Li", "9e", 0.5, 0, 0], ["Tb", "3b", 0, 0, 0.5], ["Ho", "9d", 0.5, 0, 0.5], ["Te", "6c", 0, 0, 0.2511], ["Te", "18h", 0.1657, 0.8343, 0.0819]], "relaxed_in": "r²SCAN+rVV10", "starting_structure": "a calculated one from the Alexandria database"}, "values": {"electron_mass_mₑ": 0.4, "electron_masses_by_direction_mₑ": {"in the ab plane": 0.37, "along c": 0.5}, "electron_density_of_states_mass_mₑ": 1.0, "effective_density_of_conduction_states_at_300_K_per_cm3": 2.6e+19, "distance_to_the_next_conduction_band_eV": 0.0, "hole_mass_mₑ": 0.57, "hole_masses_by_direction_mₑ": {"in the ab plane": 0.86, "along c": 0.34}, "hole_density_of_states_mass_mₑ": 1.7, "effective_density_of_valence_states_at_300_K_per_cm3": 5.7e+19, "distance_to_the_next_valence_band_eV": 0.0}, "ground_state": {"method": "r²SCAN+rVV10", "program": "our DFT code", "energy_above_hull_meV_per_atom": 0, "magnetic_order_without_4f_moments": "none"}, "notes_on_the_results": {"notes": ["Two bands meet at the conduction bottom, to within 5 meV.", "The remaining notes are on the crystal's structure and ground state.", "The ground state's band edges weren't searched for again with spin–orbit coupling, so its gap with that may be too wide."]}, "run_times": {"this_property": ["Our DFT code, r²SCAN+rVV10 single point with band energies, 6 runs (16 atoms, 3×3×3 k-mesh): from 10 s (bands at 19 k-points) to 56 s (bands at 320 k-points) on 16 vCPUs (Intel Xeon), summing to 3.6 min.", "Our DFT code, r²SCAN+rVV10 single point with band energies (16 atoms, 3×3×3 k-mesh, bands at 1 k-point): 21 s on 4 vCPUs (Intel Xeon).", "BoltzTraP2, band interpolation and Boltzmann transport (16 atoms, 6 bands, 600 irreducible k-points): 9 s on 4 vCPUs (Intel Xeon).", "Together these used 60 vCPU-minutes."]}}